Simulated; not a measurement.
{"formula": "Ni2Pt", "space_group": "C2/m", "property": "band gap", "method": {"name": "HSE06, without phonons or spin–orbit coupling", "program": "dft", "known_error": "In our tests HSE06 closed several narrow gaps, of up to 0.3 eV, and an optical one of 0.75 eV. A zero can also be false where the real crystal has a lower symmetry."}, "notes": ["The remaining notes are on the crystal's structure and ground state.", "r²SCAN can give a metal moments that are too large, or that the real one lacks, and can choose the wrong order."], "values": {"band_gap_eV": 0.0}, "structure": {"cell": {"a": 7.273, "b": 7.377, "c": 5.837, "beta": 108.65}, "sites": [["Ni", "4i", 0.0758, 0, 0.3348], ["Ni", "4i", 0.2492, 0, -0.0044], ["Ni", "8j", 0.1639, 0.2491, 0.663], ["Pt", "4g", 0, 0.2398, 0], ["Pt", "4i", 0.4056, 0, 0.658]], "relaxed_in": "r²SCAN", "starting_structure": "a calculated one from the Alexandria database"}, "ground_state": {"method": "r²SCAN", "program": "dft", "energy_above_hull_meV_per_atom": 19, "band_gap_eV": 0.0, "band_gap_with_spin_orbit_eV": 0.0, "magnetic_order": "ferromagnetic"}, "notes_on_the_results": {"notes": ["Neither spin has a gap at the Fermi level in HSE06.", "The remaining notes are on the crystal's structure and ground state.", "Another structure of this formula, one from Alexandria in space group Cmcm, lies 12 meV per atom below the crystal."]}, "run_times": {"this_property": ["HSE06 single point with band energies (12 atoms, 147 k-points, bands at 15 k-points, spin-polarised): 3.8 min on 16 vCPUs (Intel Xeon).", "HSE06 single point (12 atoms, 147 k-points, spin-polarised): 1.7 min on 16 vCPUs (Intel Xeon).", "Together these used 88 vCPU-minutes."]}}